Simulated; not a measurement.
{"series": "A film of polar (Pca2₁) ZrO₂ (001), 8 cation planes thick, at the polar bulk's lattice, between two like electrodes, with 1/2 O removed for each outermost cation at the top face", "what_changes": "both electrodes", "about": "These values are gathered from the members' own records, and the series may have further members that aren't given here. A pair of members is compared in the methods that have both. The methods disagree on it if two put it in opposite orders, each by more than any stated margin, and it's otherwise too close to tell if one is within that margin. Signs are counted likewise. A percentage is null where the mean size is within the margin. Agreement between methods doesn't show that they're right.", "quantities": [{"quantity": "the electron barrier at the top electrode, with the polarisation pointing towards it, with HSE06's band edges, in eV", "methods_and_checks": ["Each is a shorted, periodic stack at 0 K, relaxed in r²SCAN+rVV10 in VASP from one domain, with interfaces that the learned potential PET-MAD proposed. The other methods are single points on that structure. The electrodes are strained onto the film, by amounts and in cells that can differ between members. An alloy is one ordered arrangement. A stack with an electrode of pure Fe, Co or Ni has collinear spin, and any other has no spin, even if it's magnetic. A barrier is the distance from the Fermi level to the film's band edge, extrapolated to its outermost cations along the straight line of the electrostatic potential at its middle's atoms, whose slope is the field. In a polar (001) fluorite that line is fitted with a tail from each face, which falls to 31% a plane, so its field is the one that the middle would have without the faces' distortions. The values with HSE06's edges are r²SCAN+rVV10's, moved by HSE06's shift of the edge in the film's bulk, so for one bulk their changes are r²SCAN+rVV10's own. These ideal interfaces miss our marks against measured ones, which are rough, oxidised and full of defects. Our 52 barriers with HSE06's edges are a mean of 0.6 eV (28%) off, counting three that we couldn't calculate as wholly wrong, and their changes between electrodes 0.47 eV (94%), with 71% of signs right. In GaN the Fermi level always came out too near the valence band, by up to 1.2 eV. In our own tests, HSE06 in the whole stack differed from its edges alone by a mean of 0.15 eV, and by up to 0.7 (25%). An electrode twice as thick moved two stacks' barriers by up to 0.07 eV (3%), and Quantum ESPRESSO matched VASP's PBEsol barriers to a mean of 0.01 eV (under 1%). Faces of nearly the same energy can have very different barriers, and the search can miss a lower one. Between HfO₂, Hf₀.₅Zr₀.₅O₂ and ZrO₂ on one electrode, beyond the usual shift between those films, 30% of the barriers differed by over 0.25 eV (14% of their mean), and the worst by 2.5 eV, which can reverse the change on switching. So such a difference may come from the face that was found, and not from the film or electrode."], "members": [{"member": "Mo(110)", "note": "Its cell has 80 Å², with an electrode strained by up to 3%. The film is reconstructed at the face that the polarisation points towards, which can move a barrier by several tenths of an eV. It has doubts on the k-mesh.", "HSE06's edges on r²SCAN+rVV10's line-up": 1.45}, {"member": "Ti-ended TiN(111)", "note": "Its cell has 80 Å², with an electrode strained by up to 2%. The film is reconstructed at the face that the polarisation points towards, which can move a barrier by several tenths of an eV. It has doubts on the k-mesh, carriers that may spill into the film in r²SCAN+rVV10 and a barrier that electrons in the film probably pin.", "HSE06's edges on r²SCAN+rVV10's line-up": 0.64}, {"member": "W(110)", "note": "Its cell has 80 Å², with an electrode strained by up to 3%. The film is reconstructed at the face that the polarisation points towards, which can move a barrier by several tenths of an eV. It has doubts on the k-mesh.", "HSE06's edges on r²SCAN+rVV10's line-up": 1.75}]}, {"quantity": "the electron barrier at the top electrode, with the polarisation pointing towards it, in eV", "methods_and_checks": ["Each is a shorted, periodic stack at 0 K, relaxed in r²SCAN+rVV10 in VASP from one domain, with interfaces that the learned potential PET-MAD proposed. The other methods are single points on that structure. The electrodes are strained onto the film, by amounts and in cells that can differ between members. An alloy is one ordered arrangement. A stack with an electrode of pure Fe, Co or Ni has collinear spin, and any other has no spin, even if it's magnetic. A barrier is the distance from the Fermi level to the film's band edge, extrapolated to its outermost cations along the straight line of the electrostatic potential at its middle's atoms, whose slope is the field. In a polar (001) fluorite that line is fitted with a tail from each face, which falls to 31% a plane, so its field is the one that the middle would have without the faces' distortions. These ideal interfaces miss our marks against measured ones, which are rough, oxidised and full of defects. Our 52 barriers with HSE06's edges are a mean of 0.6 eV (28%) off, counting three that we couldn't calculate as wholly wrong, and their changes between electrodes 0.47 eV (94%), with 71% of signs right. In GaN the Fermi level always came out too near the valence band, by up to 1.2 eV. In our own tests, HSE06 in the whole stack differed from its edges alone by a mean of 0.15 eV, and by up to 0.7 (25%). An electrode twice as thick moved two stacks' barriers by up to 0.07 eV (3%), and Quantum ESPRESSO matched VASP's PBEsol barriers to a mean of 0.01 eV (under 1%). Faces of nearly the same energy can have very different barriers, and the search can miss a lower one. Between HfO₂, Hf₀.₅Zr₀.₅O₂ and ZrO₂ on one electrode, beyond the usual shift between those films, 30% of the barriers differed by over 0.25 eV (14% of their mean), and the worst by 2.5 eV, which can reverse the change on switching. So such a difference may come from the face that was found, and not from the film or electrode."], "members": [{"member": "Mo(110)", "note": "Its cell has 80 Å², with an electrode strained by up to 3%. The film is reconstructed at the face that the polarisation points towards, which can move a barrier by several tenths of an eV. It has doubts on the k-mesh.", "r²SCAN+rVV10": 1.04, "PBEsol": 0.86, "LDA": 0.82, "TASK": 1.26}, {"member": "Ti-ended TiN(111)", "note": "Its cell has 80 Å², with an electrode strained by up to 2%. The film is reconstructed at the face that the polarisation points towards, which can move a barrier by several tenths of an eV. It has doubts on the k-mesh, carriers that may spill into the film in r²SCAN+rVV10 and a barrier that electrons in the film probably pin.", "PBEsol": 0.24, "LDA": 0.24, "RPBE": 0.2, "TASK": 0.1}, {"member": "W(110)", "note": "Its cell has 80 Å², with an electrode strained by up to 3%. The film is reconstructed at the face that the polarisation points towards, which can move a barrier by several tenths of an eV. It has doubts on the k-mesh.", "r²SCAN+rVV10": 1.34, "PBEsol": 1.11, "LDA": 1.06, "RPBE": 1.17, "TASK": 1.61}]}, {"quantity": "the electron barrier at the top electrode, with the polarisation pointing away from it, with HSE06's band edges, in eV", "methods_and_checks": ["Each is a shorted, periodic stack at 0 K, relaxed in r²SCAN+rVV10 in VASP from one domain, with interfaces that the learned potential PET-MAD proposed. The other methods are single points on that structure. The electrodes are strained onto the film, by amounts and in cells that can differ between members. An alloy is one ordered arrangement. A stack with an electrode of pure Fe, Co or Ni has collinear spin, and any other has no spin, even if it's magnetic. A barrier is the distance from the Fermi level to the film's band edge, extrapolated to its outermost cations along the straight line of the electrostatic potential at its middle's atoms, whose slope is the field. In a polar (001) fluorite that line is fitted with a tail from each face, which falls to 31% a plane, so its field is the one that the middle would have without the faces' distortions. The values with HSE06's edges are r²SCAN+rVV10's, moved by HSE06's shift of the edge in the film's bulk, so for one bulk their changes are r²SCAN+rVV10's own. These ideal interfaces miss our marks against measured ones, which are rough, oxidised and full of defects. Our 52 barriers with HSE06's edges are a mean of 0.6 eV (28%) off, counting three that we couldn't calculate as wholly wrong, and their changes between electrodes 0.47 eV (94%), with 71% of signs right. In GaN the Fermi level always came out too near the valence band, by up to 1.2 eV. In our own tests, HSE06 in the whole stack differed from its edges alone by a mean of 0.15 eV, and by up to 0.7 (25%). An electrode twice as thick moved two stacks' barriers by up to 0.07 eV (3%), and Quantum ESPRESSO matched VASP's PBEsol barriers to a mean of 0.01 eV (under 1%). Faces of nearly the same energy can have very different barriers, and the search can miss a lower one. Between HfO₂, Hf₀.₅Zr₀.₅O₂ and ZrO₂ on one electrode, beyond the usual shift between those films, 30% of the barriers differed by over 0.25 eV (14% of their mean), and the worst by 2.5 eV, which can reverse the change on switching. So such a difference may come from the face that was found, and not from the film or electrode."], "members": [{"member": "Mo(110)", "note": "Its cell has 80 Å², with an electrode strained by up to 3%. The film is reconstructed at the face that the polarisation points towards, which can move a barrier by several tenths of an eV. It has doubts on the k-mesh.", "HSE06's edges on r²SCAN+rVV10's line-up": 1.75}, {"member": "Ti-ended TiN(111)", "note": "Its cell has 80 Å², with an electrode strained by up to 2%. The film is reconstructed at the face that the polarisation points towards, which can move a barrier by several tenths of an eV. It has doubts on the k-mesh, carriers that may spill into the film in r²SCAN+rVV10 and a barrier that electrons in the film probably pin.", "HSE06's edges on r²SCAN+rVV10's line-up": 1.24}, {"member": "W(110)", "note": "Its cell has 80 Å², with an electrode strained by up to 3%. The film is reconstructed at the face that the polarisation points towards, which can move a barrier by several tenths of an eV. It has doubts on the k-mesh.", "HSE06's edges on r²SCAN+rVV10's line-up": 1.79}]}, {"quantity": "the electron barrier at the top electrode, with the polarisation pointing away from it, in eV", "methods_and_checks": ["Each is a shorted, periodic stack at 0 K, relaxed in r²SCAN+rVV10 in VASP from one domain, with interfaces that the learned potential PET-MAD proposed. The other methods are single points on that structure. The electrodes are strained onto the film, by amounts and in cells that can differ between members. An alloy is one ordered arrangement. A stack with an electrode of pure Fe, Co or Ni has collinear spin, and any other has no spin, even if it's magnetic. A barrier is the distance from the Fermi level to the film's band edge, extrapolated to its outermost cations along the straight line of the electrostatic potential at its middle's atoms, whose slope is the field. In a polar (001) fluorite that line is fitted with a tail from each face, which falls to 31% a plane, so its field is the one that the middle would have without the faces' distortions. These ideal interfaces miss our marks against measured ones, which are rough, oxidised and full of defects. Our 52 barriers with HSE06's edges are a mean of 0.6 eV (28%) off, counting three that we couldn't calculate as wholly wrong, and their changes between electrodes 0.47 eV (94%), with 71% of signs right. In GaN the Fermi level always came out too near the valence band, by up to 1.2 eV. In our own tests, HSE06 in the whole stack differed from its edges alone by a mean of 0.15 eV, and by up to 0.7 (25%). An electrode twice as thick moved two stacks' barriers by up to 0.07 eV (3%), and Quantum ESPRESSO matched VASP's PBEsol barriers to a mean of 0.01 eV (under 1%). Faces of nearly the same energy can have very different barriers, and the search can miss a lower one. Between HfO₂, Hf₀.₅Zr₀.₅O₂ and ZrO₂ on one electrode, beyond the usual shift between those films, 30% of the barriers differed by over 0.25 eV (14% of their mean), and the worst by 2.5 eV, which can reverse the change on switching. So such a difference may come from the face that was found, and not from the film or electrode."], "members": [{"member": "Mo(110)", "note": "Its cell has 80 Å², with an electrode strained by up to 3%. The film is reconstructed at the face that the polarisation points towards, which can move a barrier by several tenths of an eV. It has doubts on the k-mesh.", "r²SCAN+rVV10": 1.34, "PBEsol": 1.12, "LDA": 1.07, "RPBE": 1.17, "TASK": 1.61}, {"member": "Ti-ended TiN(111)", "note": "Its cell has 80 Å², with an electrode strained by up to 2%. The film is reconstructed at the face that the polarisation points towards, which can move a barrier by several tenths of an eV. It has doubts on the k-mesh, carriers that may spill into the film in r²SCAN+rVV10 and a barrier that electrons in the film probably pin.", "r²SCAN+rVV10": 0.83, "PBEsol": 0.69, "LDA": 0.66, "RPBE": 0.72, "TASK": 1.0}, {"member": "W(110)", "note": "Its cell has 80 Å², with an electrode strained by up to 3%. The film is reconstructed at the face that the polarisation points towards, which can move a barrier by several tenths of an eV. It has doubts on the k-mesh.", "r²SCAN+rVV10": 1.38, "PBEsol": 1.14, "LDA": 1.09, "RPBE": 1.2, "TASK": 1.66}], "agreement": {"margin": 0.05, "all methods": {"on_each_member's_sign": {"agree": 3, "disagree": 0}, "on_each_pair's_order": {"agree": 2, "disagree": 0, "too_close_to_tell": 1}}, "PBEsol against r²SCAN+rVV10": {"on_each_member's_sign": {"agree": 3, "disagree": 0}, "on_each_pair's_order": {"agree": 2, "disagree": 0, "too_close_to_tell": 1}, "mean_difference": -0.2, "mean_absolute_difference_as_percent_of_the_mean_size": 16.9, "mean_absolute_difference_in_changes_between_members_as_percent_of_their_mean_size": 18.2}, "LDA against r²SCAN+rVV10": {"on_each_member's_sign": {"agree": 3, "disagree": 0}, "on_each_pair's_order": {"agree": 2, "disagree": 0, "too_close_to_tell": 1}, "mean_difference": -0.243, "mean_absolute_difference_as_percent_of_the_mean_size": 20.6, "mean_absolute_difference_in_changes_between_members_as_percent_of_their_mean_size": 21.8}, "RPBE against r²SCAN+rVV10": {"on_each_member's_sign": {"agree": 3, "disagree": 0}, "on_each_pair's_order": {"agree": 2, "disagree": 0, "too_close_to_tell": 1}, "mean_difference": -0.153, "mean_absolute_difference_as_percent_of_the_mean_size": 13.0, "mean_absolute_difference_in_changes_between_members_as_percent_of_their_mean_size": 12.7}, "TASK against r²SCAN+rVV10": {"on_each_member's_sign": {"agree": 3, "disagree": 0}, "on_each_pair's_order": {"agree": 2, "disagree": 0, "too_close_to_tell": 1}, "mean_difference": 0.24, "mean_absolute_difference_as_percent_of_the_mean_size": 20.3, "mean_absolute_difference_in_changes_between_members_as_percent_of_their_mean_size": 20.0}}}, {"quantity": "the upward polarisation in the film's middle, as a share of the bulk's at the same strain, after relaxing from the upward state", "methods_and_checks": ["Each is a shorted, periodic stack at 0 K, relaxed in r²SCAN+rVV10 in VASP from one domain, with interfaces that the learned potential PET-MAD proposed. The other methods are single points on that structure. The electrodes are strained onto the film, by amounts and in cells that can differ between members. An alloy is one ordered arrangement. A stack with an electrode of pure Fe, Co or Ni has collinear spin, and any other has no spin, even if it's magnetic. The barriers' changes on switching also miss our mark. Eight are a mean of 0.7 eV (130%) from measured ones, which is worse than guessing no change. SrRuO₃'s screening length on BaTiO₃ is 2.1 and 3.4 times two measured ones. An electrode twice as thick moved two stacks' changes by 0.05 eV (14 and 10%). Faces of nearly the same energy can have very different barriers, and the search can miss a lower one. Between HfO₂, Hf₀.₅Zr₀.₅O₂ and ZrO₂ on one electrode, beyond the usual shift between those films, 30% of the barriers differed by over 0.25 eV (14% of their mean), and the worst by 2.5 eV, which can reverse the change on switching. So such a difference may come from the face that was found, and not from the film or electrode."], "members": [{"member": "Mo(110)", "note": "Its cell has 80 Å², with an electrode strained by up to 3%. The film is reconstructed at the face that the polarisation points towards, which can move a barrier by several tenths of an eV. It has doubts on the k-mesh.", "r²SCAN+rVV10": 0.92}, {"member": "Ti-ended TiN(111)", "note": "Its cell has 80 Å², with an electrode strained by up to 2%. The film is reconstructed at the face that the polarisation points towards, which can move a barrier by several tenths of an eV. It has doubts on the k-mesh, carriers that may spill into the film in r²SCAN+rVV10 and a barrier that electrons in the film probably pin.", "r²SCAN+rVV10": 0.85}, {"member": "W(110)", "note": "Its cell has 80 Å², with an electrode strained by up to 3%. The film is reconstructed at the face that the polarisation points towards, which can move a barrier by several tenths of an eV. It has doubts on the k-mesh.", "r²SCAN+rVV10": 0.95}]}, {"quantity": "the downward polarisation in the film's middle, as a share of the bulk's at the same strain, after relaxing from the downward state", "methods_and_checks": ["Each is a shorted, periodic stack at 0 K, relaxed in r²SCAN+rVV10 in VASP from one domain, with interfaces that the learned potential PET-MAD proposed. The other methods are single points on that structure. The electrodes are strained onto the film, by amounts and in cells that can differ between members. An alloy is one ordered arrangement. A stack with an electrode of pure Fe, Co or Ni has collinear spin, and any other has no spin, even if it's magnetic. The barriers' changes on switching also miss our mark. Eight are a mean of 0.7 eV (130%) from measured ones, which is worse than guessing no change. SrRuO₃'s screening length on BaTiO₃ is 2.1 and 3.4 times two measured ones. An electrode twice as thick moved two stacks' changes by 0.05 eV (14 and 10%). Faces of nearly the same energy can have very different barriers, and the search can miss a lower one. Between HfO₂, Hf₀.₅Zr₀.₅O₂ and ZrO₂ on one electrode, beyond the usual shift between those films, 30% of the barriers differed by over 0.25 eV (14% of their mean), and the worst by 2.5 eV, which can reverse the change on switching. So such a difference may come from the face that was found, and not from the film or electrode."], "members": [{"member": "Mo(110)", "note": "Its cell has 80 Å², with an electrode strained by up to 3%. The film is reconstructed at the face that the polarisation points towards, which can move a barrier by several tenths of an eV. It has doubts on the k-mesh.", "r²SCAN+rVV10": 1.0}, {"member": "Ti-ended TiN(111)", "note": "Its cell has 80 Å², with an electrode strained by up to 2%. The film is reconstructed at the face that the polarisation points towards, which can move a barrier by several tenths of an eV. It has doubts on the k-mesh, carriers that may spill into the film in r²SCAN+rVV10 and a barrier that electrons in the film probably pin.", "r²SCAN+rVV10": 0.92}, {"member": "W(110)", "note": "Its cell has 80 Å², with an electrode strained by up to 3%. The film is reconstructed at the face that the polarisation points towards, which can move a barrier by several tenths of an eV. It has doubts on the k-mesh.", "r²SCAN+rVV10": 1.09}]}, {"quantity": "the top electrode's electron barrier with the polarisation pointing away from it, less that with it pointing towards it, in eV", "methods_and_checks": ["Each is a shorted, periodic stack at 0 K, relaxed in r²SCAN+rVV10 in VASP from one domain, with interfaces that the learned potential PET-MAD proposed. The other methods are single points on that structure. The electrodes are strained onto the film, by amounts and in cells that can differ between members. An alloy is one ordered arrangement. A stack with an electrode of pure Fe, Co or Ni has collinear spin, and any other has no spin, even if it's magnetic. A barrier is the distance from the Fermi level to the film's band edge, extrapolated to its outermost cations along the straight line of the electrostatic potential at its middle's atoms, whose slope is the field. In a polar (001) fluorite that line is fitted with a tail from each face, which falls to 31% a plane, so its field is the one that the middle would have without the faces' distortions. A cubic electrode on a perovskite starts from one registry in both polarities, and otherwise each polarity has its own lowest interfaces. A change in their bonding can outweigh the imperfect screening, and reverse the sign. The barriers' changes on switching also miss our mark. Eight are a mean of 0.7 eV (130%) from measured ones, which is worse than guessing no change. SrRuO₃'s screening length on BaTiO₃ is 2.1 and 3.4 times two measured ones. An electrode twice as thick moved two stacks' changes by 0.05 eV (14 and 10%). Faces of nearly the same energy can have very different barriers, and the search can miss a lower one. Between HfO₂, Hf₀.₅Zr₀.₅O₂ and ZrO₂ on one electrode, beyond the usual shift between those films, 30% of the barriers differed by over 0.25 eV (14% of their mean), and the worst by 2.5 eV, which can reverse the change on switching. So such a difference may come from the face that was found, and not from the film or electrode."], "members": [{"member": "Mo(110)", "note": "Its cell has 80 Å², with an electrode strained by up to 3%. The film is reconstructed at the face that the polarisation points towards, which can move a barrier by several tenths of an eV. It has doubts on the k-mesh.", "r²SCAN+rVV10": 0.3, "PBEsol": 0.26, "LDA": 0.25, "RPBE": 0.27, "TASK": 0.35}, {"member": "Ti-ended TiN(111)", "note": "Its cell has 80 Å², with an electrode strained by up to 2%. The film is reconstructed at the face that the polarisation points towards, which can move a barrier by several tenths of an eV. It has doubts on the k-mesh, carriers that may spill into the film in r²SCAN+rVV10 and a barrier that electrons in the film probably pin."}, {"member": "W(110)", "note": "Its cell has 80 Å², with an electrode strained by up to 3%. The film is reconstructed at the face that the polarisation points towards, which can move a barrier by several tenths of an eV. It has doubts on the k-mesh.", "r²SCAN+rVV10": 0.04, "PBEsol": 0.03, "LDA": 0.03, "RPBE": 0.03, "TASK": 0.05}]}, {"quantity": "the top electrode's effective screening length, in Å", "methods_and_checks": ["Each is a shorted, periodic stack at 0 K, relaxed in r²SCAN+rVV10 in VASP from one domain, with interfaces that the learned potential PET-MAD proposed. The other methods are single points on that structure. The electrodes are strained onto the film, by amounts and in cells that can differ between members. An alloy is one ordered arrangement. A stack with an electrode of pure Fe, Co or Ni has collinear spin, and any other has no spin, even if it's magnetic. A barrier is the distance from the Fermi level to the film's band edge, extrapolated to its outermost cations along the straight line of the electrostatic potential at its middle's atoms, whose slope is the field. In a polar (001) fluorite that line is fitted with a tail from each face, which falls to 31% a plane, so its field is the one that the middle would have without the faces' distortions. The effective screening length is ε₀ times the barrier's change on switching, over the displacement field's. A cubic electrode on a perovskite starts from one registry in both polarities, and otherwise each polarity has its own lowest interfaces. A change in their bonding can outweigh the imperfect screening, and reverse the sign. The barriers' changes on switching also miss our mark. Eight are a mean of 0.7 eV (130%) from measured ones, which is worse than guessing no change. SrRuO₃'s screening length on BaTiO₃ is 2.1 and 3.4 times two measured ones. An electrode twice as thick moved two stacks' changes by 0.05 eV (14 and 10%). Faces of nearly the same energy can have very different barriers, and the search can miss a lower one. Between HfO₂, Hf₀.₅Zr₀.₅O₂ and ZrO₂ on one electrode, beyond the usual shift between those films, 30% of the barriers differed by over 0.25 eV (14% of their mean), and the worst by 2.5 eV, which can reverse the change on switching. So such a difference may come from the face that was found, and not from the film or electrode."], "members": [{"member": "Mo(110)", "note": "Its cell has 80 Å², with an electrode strained by up to 3%. The film is reconstructed at the face that the polarisation points towards, which can move a barrier by several tenths of an eV. It has doubts on the k-mesh.", "r²SCAN+rVV10": 0.026}, {"member": "Ti-ended TiN(111)", "note": "Its cell has 80 Å², with an electrode strained by up to 2%. The film is reconstructed at the face that the polarisation points towards, which can move a barrier by several tenths of an eV. It has doubts on the k-mesh, carriers that may spill into the film in r²SCAN+rVV10 and a barrier that electrons in the film probably pin."}, {"member": "W(110)", "note": "Its cell has 80 Å², with an electrode strained by up to 3%. The film is reconstructed at the face that the polarisation points towards, which can move a barrier by several tenths of an eV. It has doubts on the k-mesh.", "r²SCAN+rVV10": 0.003}]}, {"quantity": "the built-in voltage, as the top's electron barrier less the bottom's at no displacement field, in V", "methods_and_checks": ["Each is a shorted, periodic stack at 0 K, relaxed in r²SCAN+rVV10 in VASP from one domain, with interfaces that the learned potential PET-MAD proposed. The other methods are single points on that structure. The electrodes are strained onto the film, by amounts and in cells that can differ between members. An alloy is one ordered arrangement. A stack with an electrode of pure Fe, Co or Ni has collinear spin, and any other has no spin, even if it's magnetic. A barrier is the distance from the Fermi level to the film's band edge, extrapolated to its outermost cations along the straight line of the electrostatic potential at its middle's atoms, whose slope is the field. In a polar (001) fluorite that line is fitted with a tail from each face, which falls to 31% a plane, so its field is the one that the middle would have without the faces' distortions. The four built-in voltages that we checked against measurements were a mean of 1.3 V (about 190%) off, and two had the wrong sign. Faces of nearly the same energy can have very different barriers, and the search can miss a lower one. Between HfO₂, Hf₀.₅Zr₀.₅O₂ and ZrO₂ on one electrode, beyond the usual shift between those films, 30% of the barriers differed by over 0.25 eV (14% of their mean), and the worst by 2.5 eV, which can reverse the change on switching. So such a difference may come from the face that was found, and not from the film or electrode."], "members": [{"member": "Mo(110)", "note": "Its cell has 80 Å², with an electrode strained by up to 3%. The film is reconstructed at the face that the polarisation points towards, which can move a barrier by several tenths of an eV. It has doubts on the k-mesh.", "PBEsol": -0.18, "LDA": -0.18, "TASK": -0.25}, {"member": "Ti-ended TiN(111)", "note": "Its cell has 80 Å², with an electrode strained by up to 2%. The film is reconstructed at the face that the polarisation points towards, which can move a barrier by several tenths of an eV. It has doubts on the k-mesh, carriers that may spill into the film in r²SCAN+rVV10 and a barrier that electrons in the film probably pin."}, {"member": "W(110)", "note": "Its cell has 80 Å², with an electrode strained by up to 3%. The film is reconstructed at the face that the polarisation points towards, which can move a barrier by several tenths of an eV. It has doubts on the k-mesh.", "r²SCAN+rVV10": -0.34, "PBEsol": -0.3, "LDA": -0.31, "RPBE": -0.31, "TASK": -0.37}]}, {"quantity": "the energy polarised upwards less downwards, in J/m²", "methods_and_checks": ["Each is a shorted, periodic stack at 0 K, relaxed in r²SCAN+rVV10 in VASP from one domain, with interfaces that the learned potential PET-MAD proposed. The other methods are single points on that structure. The electrodes are strained onto the film, by amounts and in cells that can differ between members. An alloy is one ordered arrangement. A stack with an electrode of pure Fe, Co or Ni has collinear spin, and any other has no spin, even if it's magnetic. These energies have no measured values to be checked against. Faces of nearly the same energy can have very different barriers, and the search can miss a lower one. Between HfO₂, Hf₀.₅Zr₀.₅O₂ and ZrO₂ on one electrode, beyond the usual shift between those films, 30% of the barriers differed by over 0.25 eV (14% of their mean), and the worst by 2.5 eV, which can reverse the change on switching. So such a difference may come from the face that was found, and not from the film or electrode."], "members": [{"member": "Mo(110)", "note": "Its cell has 80 Å², with an electrode strained by up to 3%. The film is reconstructed at the face that the polarisation points towards, which can move a barrier by several tenths of an eV. It has doubts on the k-mesh.", "r²SCAN+rVV10": 0.09, "PBEsol": 0.07, "LDA": 0.05, "RPBE": 0.12}, {"member": "Ti-ended TiN(111)", "note": "Its cell has 80 Å², with an electrode strained by up to 2%. The film is reconstructed at the face that the polarisation points towards, which can move a barrier by several tenths of an eV. It has doubts on the k-mesh, carriers that may spill into the film in r²SCAN+rVV10 and a barrier that electrons in the film probably pin.", "r²SCAN+rVV10": -0.01, "PBEsol": 0.03, "LDA": 0.0, "RPBE": 0.08}, {"member": "W(110)", "note": "Its cell has 80 Å², with an electrode strained by up to 3%. The film is reconstructed at the face that the polarisation points towards, which can move a barrier by several tenths of an eV. It has doubts on the k-mesh.", "LDA": 0.18, "RPBE": 0.22}]}, {"quantity": "the energy of the change, with the film polarised upwards, in eV for each atom or OH added, removed or replaced, against the gases' molecules", "methods_and_checks": ["Each is a shorted, periodic stack at 0 K, relaxed in r²SCAN+rVV10 in VASP from one domain, with interfaces that the learned potential PET-MAD proposed. The other methods are single points on that structure. The electrodes are strained onto the film, by amounts and in cells that can differ between members. An alloy is one ordered arrangement. A stack with an electrode of pure Fe, Co or Ni has collinear spin, and any other has no spin, even if it's magnetic. These energies have no measured values to be checked against. Faces of nearly the same energy can have very different barriers, and the search can miss a lower one. Between HfO₂, Hf₀.₅Zr₀.₅O₂ and ZrO₂ on one electrode, beyond the usual shift between those films, 30% of the barriers differed by over 0.25 eV (14% of their mean), and the worst by 2.5 eV, which can reverse the change on switching. So such a difference may come from the face that was found, and not from the film or electrode."], "members": [{"member": "Mo(110)", "note": "Its cell has 80 Å², with an electrode strained by up to 3%. The film is reconstructed at the face that the polarisation points towards, which can move a barrier by several tenths of an eV. It has doubts on the k-mesh.", "r²SCAN+rVV10": 4.66, "PBEsol": 4.36, "LDA": 4.81, "RPBE": 3.85}, {"member": "Ti-ended TiN(111)", "note": "Its cell has 80 Å², with an electrode strained by up to 2%. The film is reconstructed at the face that the polarisation points towards, which can move a barrier by several tenths of an eV. It has doubts on the k-mesh, carriers that may spill into the film in r²SCAN+rVV10 and a barrier that electrons in the film probably pin.", "r²SCAN+rVV10": 5.48, "PBEsol": 5.12, "LDA": 5.64, "RPBE": 4.53}, {"member": "W(110)", "note": "Its cell has 80 Å², with an electrode strained by up to 3%. The film is reconstructed at the face that the polarisation points towards, which can move a barrier by several tenths of an eV. It has doubts on the k-mesh.", "r²SCAN+rVV10": 4.72, "PBEsol": 4.43, "LDA": 4.89, "RPBE": 3.88}], "agreement": {"margin": 0.05, "all methods": {"on_each_member's_sign": {"agree": 3, "disagree": 0}, "on_each_pair's_order": {"agree": 2, "disagree": 0, "too_close_to_tell": 1}}, "PBEsol against r²SCAN+rVV10": {"on_each_member's_sign": {"agree": 3, "disagree": 0}, "on_each_pair's_order": {"agree": 3, "disagree": 0}, "mean_difference": -0.317, "mean_absolute_difference_as_percent_of_the_mean_size": 6.4, "mean_absolute_difference_in_changes_between_members_as_percent_of_their_mean_size": 8.5}, "LDA against r²SCAN+rVV10": {"on_each_member's_sign": {"agree": 3, "disagree": 0}, "on_each_pair's_order": {"agree": 3, "disagree": 0}, "mean_difference": 0.16, "mean_absolute_difference_as_percent_of_the_mean_size": 3.2, "mean_absolute_difference_in_changes_between_members_as_percent_of_their_mean_size": 2.4}, "RPBE against r²SCAN+rVV10": {"on_each_member's_sign": {"agree": 3, "disagree": 0}, "on_each_pair's_order": {"agree": 2, "disagree": 0, "too_close_to_tell": 1}, "mean_difference": -0.867, "mean_absolute_difference_as_percent_of_the_mean_size": 17.5, "mean_absolute_difference_in_changes_between_members_as_percent_of_their_mean_size": 17.1}}}, {"quantity": "the energy of the change, with the film polarised downwards, in eV for each atom or OH added, removed or replaced, against the gases' molecules", "methods_and_checks": ["Each is a shorted, periodic stack at 0 K, relaxed in r²SCAN+rVV10 in VASP from one domain, with interfaces that the learned potential PET-MAD proposed. The other methods are single points on that structure. The electrodes are strained onto the film, by amounts and in cells that can differ between members. An alloy is one ordered arrangement. A stack with an electrode of pure Fe, Co or Ni has collinear spin, and any other has no spin, even if it's magnetic. These energies have no measured values to be checked against. Faces of nearly the same energy can have very different barriers, and the search can miss a lower one. Between HfO₂, Hf₀.₅Zr₀.₅O₂ and ZrO₂ on one electrode, beyond the usual shift between those films, 30% of the barriers differed by over 0.25 eV (14% of their mean), and the worst by 2.5 eV, which can reverse the change on switching. So such a difference may come from the face that was found, and not from the film or electrode."], "members": [{"member": "Mo(110)", "note": "Its cell has 80 Å², with an electrode strained by up to 3%. The film is reconstructed at the face that the polarisation points towards, which can move a barrier by several tenths of an eV. It has doubts on the k-mesh.", "r²SCAN+rVV10": 4.51, "PBEsol": 4.24, "LDA": 4.73, "RPBE": 3.65}, {"member": "Ti-ended TiN(111)", "note": "Its cell has 80 Å², with an electrode strained by up to 2%. The film is reconstructed at the face that the polarisation points towards, which can move a barrier by several tenths of an eV. It has doubts on the k-mesh, carriers that may spill into the film in r²SCAN+rVV10 and a barrier that electrons in the film probably pin.", "r²SCAN+rVV10": 5.5, "PBEsol": 5.06, "LDA": 5.63, "RPBE": 4.4}, {"member": "W(110)", "note": "Its cell has 80 Å², with an electrode strained by up to 3%. The film is reconstructed at the face that the polarisation points towards, which can move a barrier by several tenths of an eV. It has doubts on the k-mesh.", "r²SCAN+rVV10": 4.38, "PBEsol": 4.12, "LDA": 4.6, "RPBE": 3.51}], "agreement": {"margin": 0.05, "all methods": {"on_each_member's_sign": {"agree": 3, "disagree": 0}, "on_each_pair's_order": {"agree": 3, "disagree": 0}}, "PBEsol against r²SCAN+rVV10": {"on_each_member's_sign": {"agree": 3, "disagree": 0}, "on_each_pair's_order": {"agree": 3, "disagree": 0}, "mean_difference": -0.323, "mean_absolute_difference_as_percent_of_the_mean_size": 6.7, "mean_absolute_difference_in_changes_between_members_as_percent_of_their_mean_size": 16.1}, "LDA against r²SCAN+rVV10": {"on_each_member's_sign": {"agree": 3, "disagree": 0}, "on_each_pair's_order": {"agree": 3, "disagree": 0}, "mean_absolute_difference_as_percent_of_the_mean_size": 4.0, "mean_absolute_difference_in_changes_between_members_as_percent_of_their_mean_size": 8.0}, "RPBE against r²SCAN+rVV10": {"on_each_member's_sign": {"agree": 3, "disagree": 0}, "on_each_pair's_order": {"agree": 3, "disagree": 0}, "mean_difference": -0.943, "mean_absolute_difference_as_percent_of_the_mean_size": 19.7, "mean_absolute_difference_in_changes_between_members_as_percent_of_their_mean_size": 21.4}}}]}